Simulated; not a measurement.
{"solid": "V6Si5", "about": "A crystal that was calculated as a possible film or rival in conductors' atomic layer deposition. It may be unstable, or no solid at these temperatures. It was relaxed from a database's structure, with no shaking. No other forms were searched, so this needn't be the lowest or the usual one.", "method": "Plane-wave PAW DFT, with no Hubbard U or spin–orbit coupling. rev-vdW-DF2 made the structures, and the other functionals are single points on those. Each energy had a search for lower electronic states, and is extrapolated to no smearing. optB88-vdW is close kin to rev-vdW-DF2, so their agreement shows little, and RPBE has no dispersion, which leaves layered and molecular crystals strained or unbound. Every functional's thermal terms come from rev-vdW-DF2's harmonic phonons (by phonopy), at a fixed volume, with no electronic, magnetic or configurational entropy. Melting, sublimation and other changes of phase are ignored.", "lab_check": "Against 26 measured enthalpies of formation of silicides and aluminides, the mean absolute error was 0.032 eV an atom (5.9% of the mean size) in rev-vdW-DF2, 0.046 (8.6%) in r²SCAN+rVV10, 0.049 (9.1%) in optB88-vdW and 0.026 (4.8%) in RPBE. In rev-vdW-DF2, 226 differences between them of over 0.1 eV an atom (0.29 on average) were 15% off, and 100% had the right sign. So rev-vdW-DF2 met our pass mark (0.07 eV an atom and 15%, with differences under 50% off and 85% right in sign). Other solids weren't checked.", "formation_in_eV_an_atom": {"from": "solid V and solid Si", "static_energy": {"rev-vdW-DF2": -0.513, "r²SCAN+rVV10": -0.589, "optB88-vdW": -0.439, "RPBE": -0.527}, "agreement_on_that": "The methods agree on the sign, and range over 0.15 eV an atom, or 29% of their mean.", "enthalpy_at_298_K": {"rev-vdW-DF2": -0.511, "r²SCAN+rVV10": -0.587, "optB88-vdW": -0.437, "RPBE": -0.525}, "free_energy_at_200_°C": {"rev-vdW-DF2": -0.489, "r²SCAN+rVV10": -0.565, "optB88-vdW": -0.415, "RPBE": -0.503}, "free_energy_at_300_°C": {"rev-vdW-DF2": -0.484, "r²SCAN+rVV10": -0.56, "optB88-vdW": -0.41, "RPBE": -0.498}, "free_energy_at_400_°C": {"rev-vdW-DF2": -0.479, "r²SCAN+rVV10": -0.555, "optB88-vdW": -0.405, "RPBE": -0.493}}, "in_rev-vdW-DF2": {"space_group": "Ibam (72)", "volume_in_Å³_an_atom": 12.96, "shortest_distances_in_Å": {"Si–Si": 2.41, "Si–V": 2.359, "V–V": 2.41}, "structure": {"cell": {"a_Å": 4.821, "b_Å": 7.453, "c_Å": 9.094, "alpha": 114.191, "beta": 74.63, "gamma": 90.0}, "fractional_positions": "V 0.0602 0.6898 0.3796; V 0.4398 0.3102 0.6204; V 0.9398 0.3102 0.6204; V 0.5602 0.6898 0.3796; V 0.1434 0.7433 0.7132; V 0.8566 0.2567 0.2868; V 0.3566 0.0301 0.2868; V 0.6434 0.9699 0.7132; V 0.4347 0.3185 0.1307; V 0.5653 0.6815 0.8693; V 0.0653 0.1878 0.8693; V 0.9347 0.8122 0.1307; Si 0.7500 0.0000 0.0000; Si 0.2500 0.0000 0.0000; Si 0.2861 0.4159 0.4277; Si 0.7139 0.5841 0.5723; Si 0.2139 0.9882 0.5723; Si 0.7861 0.0118 0.4277; Si 0.0640 0.5271 0.8720; Si 0.9360 0.4729 0.1280; Si 0.4360 0.6550 0.1280; Si 0.5640 0.3450 0.8720"}, "phonons": {"atoms_in_the_supercell": 44, "highest_in_cm⁻¹_with_no_LO–TO_splitting": 500, "zero_point_energy_in_eV_an_atom": 0.052, "entropy_at_298_K_in_J/K_a_mole_of_formula_units": 236.6}}, "moments_in_μB": {"r²SCAN+rVV10": {"largest_on_an_atom": 0.93, "net_a_formula_unit": 1.26}}, "doubts": ["Only collinear magnetic orders that fit this cell were searched."], "run_times": ["rev-vdW-DF2 relaxation of a crystal (22 atoms): 24 s on 16 vCPUs (AMD EPYC).", "rev-vdW-DF2 single point, with a search for lower electronic states (22 atoms): 88 s on 16 vCPUs (AMD EPYC).", "r²SCAN+rVV10 single point, with a search for lower electronic states (22 atoms): 383 s on 16 vCPUs (AMD EPYC).", "optB88-vdW single point, with a search for lower electronic states (22 atoms): 68 s on 16 vCPUs (AMD EPYC).", "RPBE single point, with a search for lower electronic states (22 atoms): 182 s on 16 vCPUs (AMD EPYC).", "rev-vdW-DF2 forces for phonopy's finite displacements, in the DFT code (44 atoms): 252 s on 16 vCPUs (AMD EPYC)."]}